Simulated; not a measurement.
{"formula": "Sr3(Se2O5)(SeO3)Cl2", "space_group": "Pnma", "property": "electric field gradients and quadrupole couplings", "method": {"name": "r²SCAN", "program": "dft", "known_error": "In our tests on 74 crystals, 83 quadrupole couplings of various elements lay typically 10% from the measured ones, and within 25% four times in five, though small ones can be far off."}, "notes": ["The gradients are for atoms at rest. Vzz is the tensor's principal value of largest size. A coupling is the size of eQVzz/h, for the isotope's tabulated quadrupole moment Q (Stone, IAEA, INDC(NDS)-0833, 2021). A site's number counts its element's sites in the structure's order.", "The remaining notes are on the crystal's structure and ground state.", "The gap in r²SCAN is typically 20 to 30% too narrow, by our tests."], "caution": "Some of these results are doubtful; see the notes after them.", "values": {"sites": {"Sr1": {"Vzz_1e21_V_per_m2": -3.7, "asymmetry": 0.59, "isotope": "87Sr", "quadrupole_coupling_size_MHz": 27.3, "highest_NQR_line_MHz": 4.42}, "Sr2": {"Vzz_1e21_V_per_m2": -5.44, "asymmetry": 0.71, "isotope": "87Sr", "quadrupole_coupling_size_MHz": 40.1, "highest_NQR_line_MHz": 6.41}, "Sr3": {"Vzz_1e21_V_per_m2": -3.12, "asymmetry": 0.91, "isotope": "87Sr", "quadrupole_coupling_size_MHz": 23.0, "highest_NQR_line_MHz": 3.57}, "Se1": {"Vzz_1e21_V_per_m2": -35.5, "asymmetry": 0.06}, "Se2": {"Vzz_1e21_V_per_m2": -39.1, "asymmetry": 0.51}, "Se3": {"Vzz_1e21_V_per_m2": -38.0, "asymmetry": 0.6}, "Cl1": {"Vzz_1e21_V_per_m2": -2.43, "asymmetry": 0.49, "Vzz_axis": "at 69° to its shortest bond (to Sr)", "isotope": "35Cl", "quadrupole_coupling_size_MHz": 4.79, "highest_NQR_line_MHz": 2.49}, "Cl2": {"Vzz_1e21_V_per_m2": -2.64, "asymmetry": 0.22, "Vzz_axis": "at 76° to its shortest bond (to Sr)", "isotope": "35Cl", "quadrupole_coupling_size_MHz": 5.22, "highest_NQR_line_MHz": 2.63}, "O1": {"Vzz_1e21_V_per_m2": 13.6, "asymmetry": 0.23, "isotope": "17O", "quadrupole_coupling_size_MHz": 8.42, "highest_NQR_line_MHz": 2.5}, "O2": {"Vzz_1e21_V_per_m2": 12.8, "asymmetry": 0.91, "isotope": "17O", "quadrupole_coupling_size_MHz": 7.89, "highest_NQR_line_MHz": 2.12}, "O3": {"Vzz_1e21_V_per_m2": 13.7, "asymmetry": 0.26, "isotope": "17O", "quadrupole_coupling_size_MHz": 8.49, "highest_NQR_line_MHz": 2.51}, "O4": {"Vzz_1e21_V_per_m2": 13.4, "asymmetry": 0.06, "isotope": "17O", "quadrupole_coupling_size_MHz": 8.31, "highest_NQR_line_MHz": 2.49}, "O5": {"Vzz_1e21_V_per_m2": 14.1, "asymmetry": 0.26, "isotope": "17O", "quadrupole_coupling_size_MHz": 8.7, "highest_NQR_line_MHz": 2.58}}}, "structure": {"cell": {"a": 11.61, "b": 5.533, "c": 17.444}, "sites": [["Sr", "4c", 0.0392, 0.25, 0.1991], ["Sr", "4c", 0.3673, 0.25, 0.5132], ["Sr", "4c", 0.3702, 0.25, 0.0762], ["Se", "4c", 0.128, 0.25, 0.8968], ["Se", "4c", 0.2567, 0.25, 0.6934], ["Se", "4c", 0.4458, 0.25, 0.8347], ["Cl", "4c", 0.103, 0.25, 0.5002], ["Cl", "4c", 0.2553, 0.25, 0.3052], ["O", "4c", 0.2007, 0.25, 0.9813], ["O", "4c", 0.4038, 0.25, 0.7332], ["O", "8d", 0.0312, 0.0109, 0.676], ["O", "8d", 0.0346, 0.0157, 0.9122], ["O", "8d", 0.216, 0.5178, 0.1343]], "relaxed_in": "r²SCAN", "starting_structure": "a calculated one from the Materials Project"}, "ground_state": {"method": "r²SCAN", "program": "dft", "energy_above_hull_meV_per_atom": 0, "magnetic_order": "none"}, "notes_on_the_results": {"notes": ["By Löwdin's projections, Cl1's p orbital along the axis of Vzz holds 1.87 electrons, and the two across it 1.83 each on average; Cl2's p orbital along the axis of Vzz holds 1.89 electrons, and the two across it 1.86 each on average. These counts move charge from anions to cations, so they compare only between sites with like neighbours, and to about 0.03 electron. In our tests an imbalance of under 0.2 electron followed the gradient poorly.", "Where the asymmetry is near 1, Vzz's sign and axis say little."]}, "run_times": {"this_property": ["r²SCAN single point with electric field gradients (64 atoms, 40 k-points): 54 s on 16 vCPUs (Intel Xeon).", "r²SCAN single point (64 atoms, 40 k-points): 81 s on 16 vCPUs (Intel Xeon).", "Together these used 36 vCPU-minutes."]}}